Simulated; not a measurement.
{"formula": "Hf3TaAl2C2", "space_group": "P3m1", "property": "optical response and colour of a metal", "method": {"name": "r²SCAN", "program": "dft", "known_error": "In our tests on 21 metals, its reflectance near 633 nm missed the measured one by 4 percentage points in the median, but by 19 to 28 in copper, TiN and AuAl₂, and in an earlier test by 38 in VN."}, "notes": ["The spectrum is that of independent particles, without local fields or spin–orbit coupling. The free electrons' damping isn't calculated, but taken as 0.1 eV. The transitions between bands are smeared by 0.1 eV, and their lifetimes, which would smooth peaks and dips, are left out.", "A reflectance is a flat surface's at normal incidence, and the colour is that of its mirror reflection in daylight. They and ε are means over polarisations. The film is free-standing and has that mean ε, and the sunlight is AM1.5G. The sphere is far smaller than the wavelength, and a value for a range is a mean over photon energy. The dip is the lowest clear local minimum from 390 to 750 nm, and its place is only rough.", "The lowest plasmon is taken as the first energy at which ε₁ rises through zero with an ε₂ under 2, or under 5 if that zero is sharp. The strongest peak of energy loss can lie far higher. Over 8 eV ε₁ often grazes zero, so the plasmon can be many eV wide, and another zero could have counted. Its energy hasn't been tested against measurement."], "structure": {"cell": {"a": 3.205, "c": 14.269}, "sites": [["Hf", "1a", 0, 0, 0], ["Hf", "1a", 0, 0, 0.3291], ["Hf", "1b", "1/3", "2/3", 0.5076], ["Ta", "1b", "1/3", "2/3", 0.8253], ["Al", "1a", 0, 0, 0.671], ["Al", "1b", "1/3", "2/3", 0.1645], ["C", "1c", "2/3", "1/3", 0.4177], ["C", "1c", "2/3", "1/3", 0.9095]], "relaxed_in": "r²SCAN", "starting_structure": "a calculated one, made by putting other elements into a structure from the Materials Project or the Crystallography Open Database and relaxing it with the learned potential PET-OMat"}, "values": {"unscreened_plasma_energy_of_free_electrons_eV": 3.66, "least_unscreened_plasma_energy_over_polarisations_eV": 2.85, "polarisation_of_plasmon_and_onset": "across c", "lowest_plasmon_eV": 18.75, "interband_onset_eV": null, "reflectance_percent": {"450 nm": 44, "550 nm": 43, "633 nm": 46, "650 nm": 47}, "permittivity_at_633_nm": {"ε1": 3.1, "ε2": 15}, "dip_in_reflectance": {"wavelength_nm": 480, "reflectance_percent": 41}, "interband_ε2": {"0.5 eV": 45, "0.75 eV": 29, "1 eV": 24, "1.25 eV": 20, "1.5 eV": 20, "2 eV": 15, "3 eV": 15, "5 eV": 9.2}, "colour_CIELAB": {"L*": 72, "a*": 3, "b*": 0, "C*": 3}, "sunlight_absorbed_by_an_opaque_piece_percent": 49, "daylight_through_a_10_nm_film_percent": 31, "width_of_hyperbolic_range_eV": 0.0, "absorption_of_a_small_sphere_in_water_um2_per_um3": {"400 to 700 nm": 14, "700 to 1350 nm": 6.3}, "mean_interband_ε2_from_800_to_2500_nm": 26}, "ground_state": {"method": "r²SCAN", "program": "dft", "energy_above_hull_meV_per_atom": 38, "magnetic_order": "none"}, "notes_on_the_results": {"notes": ["The free electrons' plasma energy is 3.66 eV (4.0 across c and 2.9 along c). The plasmon is given for light polarised across c, where the crystal conducts best. That polarisation's ε₁ first rises through zero at 1.16 eV, but with an ε₂ of 24 that is too damped to count as a plasmon. The lowest zero that is sharp, or has little loss, is the plasmon at 18.75 eV.", "For light polarised across c, the ε₂ of the transitions between bands is already over 1 at 0.3 eV, the lowest energy that is looked at, so no onset is given. A clear window, in which it stays under 1 just above the plasmon, is looked for only where the plasmon lies under 5 eV.", "The absorption of a small sphere of it in water has no strong, clear peak between 0.5 and 5 eV, but rises to 48 μm² per μm³ by 5 eV. The sphere's plasmon needs ε₁ near −3.5 and a small ε₂.", "From 5.25 eV to 6.20 eV, ε₁ is negative for one polarisation and positive for another, and that is the widest of several such stretches. But to count as hyperbolic it has to be larger in size than ε₂ in both, and no such range is 0.05 eV wide. Within that stretch it comes nearest at 5.75 eV, where ε is −1.8 + 9.2i across c and 2.2 + 11i along c."]}, "run_times": {"this_property": ["r²SCAN single point with independent-particle optics (8 atoms, 576 k-points, 113 bands, k·p interpolation between the k-points): 94 s on 4 vCPUs (AMD EPYC)."]}}